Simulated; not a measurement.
{"material": "amorphous C₄₂H₃₉Si₁₉ at 1.984 g/cm³", "nominal_atomic_percent": {"C": 42.0, "H": 39.0, "Si": 19.0}, "how_its_cells_were_made": "Learned potentials (NEPs) cooled 6 melts of about 138 atoms (starting temperature 3500 to 4000 K) at 7.7 to 8.8 K/ps, at the stated density. Of several coolings of each, the amorphous one of lowest energy was annealed by the learned potential PET-MAD. The amorphous ones were 6 from the NEP fitted to PBEsol. VASP, in r²SCAN+rVV10 without spin, then relaxed each glass's atoms at 0 K. Springs hindered gas molecules from forming while it was hot. The density is an input. So fast a quench leaves far more dangling bonds than a real film has, and the composition may really crystallise or unmix.", "remarks": ["Some of these results are doubtful; see the notes after them."], "cell": "Number 1 of 6. One cell's values scatter about the glass's.", "atoms_in_the_cell": {"C": 58, "H": 54, "Si": 26}, "structure": {"method": "A learned potential's quench, last relaxed in r²SCAN+rVV10 by our DFT code.", "cubic_cell_side_angstrom": 10.743, "positions_angstrom": {"C": [[3.04, 1.33, 7.31], [7.09, 4.17, 10.39], [3.3, 10.62, 6.87], [9.43, 8.36, 9.17], [9.11, 6.7, 2.47], [2.08, 9.02, 9.28], [0.4, 10.13, 2.45], [6.23, 8.13, 2.8], [7.59, 9.66, 6.64], [7.85, 0.16, 9.27], [9.23, 5.91, 8.54], [2.93, 0.87, 0.05], [5.66, 1.83, 4.9], [4.64, 6.54, 10.24], [4.02, 6.02, 4.17], [6.89, 0.39, 6.7], [7.08, 10.56, 4.29], [6.63, 6.84, 7.86], [5.28, 2.31, 10.14], [8.32, 0.56, 3.77], [9.73, 6.51, 6.01], [2.01, 7.95, 5.35], [6.12, 0.44, 5.37], [4.1, 10.31, 3.6], [7.75, 9.37, 5.1], [4.11, 3.33, 8.5], [7.06, 7.27, 0.06], [3.57, 6.3, 7.33], [5.44, 4.11, 8.31], [7.01, 4.06, 2.55], [7.72, 1.71, 6.93], [8.48, 1.7, 0.94], [5.34, 9.14, 8.61], [5.9, 0.22, 1.05], [10.57, 3.1, 8.13], [5.62, 1.82, 0.86], [9.01, 8.82, 4.39], [3.99, 3.12, 10.01], [0.36, 3.86, 5.22], [0.8, 9.27, 1.2], [8.57, 9.46, 1.27], [5.04, 8.43, 5.7], [7.07, 6.35, 4.79], [4.27, 1.92, 7.98], [6.11, 4.22, 6.98], [4.04, 0.19, 9.99], [6.4, 3.23, 9.42], [10.28, 7.04, 8.84], [10.39, 10.49, 7.04], [4.83, 10.04, 0.32], [8.51, 2.64, 5.92], [5.92, 5.05, 2.11], [2.93, 6.07, 3.08], [9.51, 2.91, 9.24], [10.65, 0.29, 10.2], [4.93, 1.17, 9.21], [2.71, 2.35, 10.45], [9.07, 5.51, 7.0]], "H": [[8.14, 1.49, 3.24], [8.97, 0.73, 4.63], [3.25, 3.83, 8.05], [9.92, 9.0, 4.97], [6.74, 3.56, 3.48], [2.76, 1.98, 6.47], [2.8, 7.09, 2.7], [0.63, 3.77, 8.47], [1.24, 4.45, 5.5], [0.24, 7.15, 8.01], [3.4, 9.56, 3.24], [7.96, 4.55, 2.76], [9.66, 7.52, 6.43], [1.04, 9.88, 3.3], [4.1, 4.98, 4.54], [1.36, 7.28, 4.8], [3.17, 5.45, 2.21], [4.61, 2.06, 5.13], [2.29, 2.84, 0.59], [2.35, 10.21, 6.5], [1.96, 5.73, 3.44], [10.72, 4.25, 4.28], [1.29, 8.83, 8.56], [10.56, 0.45, 9.13], [9.66, 5.04, 0.29], [4.79, 2.14, 1.51], [2.08, 8.87, 4.76], [10.08, 0.56, 6.38], [8.89, 2.22, 5.01], [0.6, 0.46, 2.25], [5.02, 1.94, 7.2], [10.07, 7.15, 2.18], [2.88, 6.93, 7.91], [4.96, 4.5, 2.08], [4.05, 9.77, 1.05], [2.27, 8.09, 9.82], [4.03, 4.07, 10.56], [1.26, 8.32, 1.48], [10.69, 9.65, 6.41], [1.94, 2.48, 9.68], [0.28, 2.72, 0.85], [0.14, 6.79, 9.73], [2.19, 1.35, 7.99], [5.76, 1.93, 3.82], [0.05, 6.33, 5.9], [3.22, 0.85, 1.11], [0.54, 0.06, 7.58], [1.53, 8.2, 6.29], [0.7, 2.84, 5.04], [3.03, 5.37, 7.17], [3.59, 6.31, 10.44], [9.11, 5.7, 2.05], [0.32, 2.16, 7.87], [3.7, 0.55, 3.32]], "Si": [[10.02, 1.94, 0.06], [8.92, 9.82, 8.03], [6.5, 8.12, 4.64], [4.51, 10.17, 5.44], [9.3, 9.97, 2.9], [6.21, 0.04, 8.48], [3.61, 9.77, 8.56], [7.94, 7.17, 9.17], [3.69, 7.15, 5.65], [7.2, 5.67, 6.57], [7.69, 0.13, 0.44], [6.11, 5.68, 0.35], [7.75, 7.86, 1.66], [9.95, 9.35, 0.03], [7.18, 2.89, 1.13], [6.7, 2.95, 5.91], [5.82, 10.03, 2.8], [9.8, 3.81, 6.58], [5.46, 8.3, 10.29], [8.9, 4.56, 9.84], [5.71, 6.31, 3.41], [7.91, 2.04, 8.74], [1.55, 10.32, 10.6], [6.14, 8.44, 7.19], [5.05, 5.98, 8.47], [8.84, 6.91, 4.32]]}}, "density": {"method": "It's an input.", "g_per_cm3": 1.98}, "pressure": {"method": "The static pressure at that density, in r²SCAN+rVV10 by our DFT code.", "known_error": "It was within 1.5 GPa of VASP's in 19 films. It depends on the quench, and isn't a prediction of a deposited film's stress.", "gpa": 1.7}, "thermal_conductivity": {"method": "Calculated by the harmonic theory of Allen and Feldman, in r²SCAN+rVV10 without spin, by our plane-wave PAW DFT code. That relaxed the cell's atoms again at its volume, to 0.003 eV/Å, and found its force constants by perturbation theory, at 500 eV and the k-point (¼, ¼, ¼). They were interpolated to 4×4×4 wavevectors. The long-ranged forces of the Born charges are left out in this cell, where the filled and empty levels at that k-point, which may be a defect's, lie within 0.5 eV, and the levels there are smeared by 0.05 eV. A mode's diffusivity sums its couplings to the others by the heat flux, and we gave that sum's delta function a Gaussian's standard deviation of 1.9 meV, which is four spacings of the lower half of the modes. The modes have Bose–Einstein statistics, and the structure is frozen at every temperature. Anharmonicity, the long free paths of sound waves, any electrons' heat and a film's interfaces are left out.", "known_error": "It failed its check, and can read far too low. For 17 films of silicon nitride, silicon and carbon at room temperature, it gave a median 0.7 of the measured value, and 0.4 to 1.0 for eight in ten. It told them apart no better than one constant does. Hydrogenated silicon came out at a third of the measured value, and a bulk diamond-like carbon at under a tenth. Three carbon films read 0.8 to 1.5 at room temperature, and 0.4 to 0.9 at 100 K.", "cautions": ["Some of these results are doubtful; see the notes after them."], "at_300_k_w_per_m_k": 0.662, "along_x_y_and_z_at_300_k_w_per_m_k": [0.395, 0.82, 0.771], "by_temperature_w_per_m_k": {"100 K": 0.285, "150 K": 0.426, "200 K": 0.53, "250 K": 0.606, "300 K": 0.662, "400 K": 0.736, "500 K": 0.78, "600 K": 0.808}, "notes_on_the_results": {"cautions": ["In this cell, halving or doubling the Gaussian changes the value at 100 K by 15%."]}}, "notes_on_the_results": {"remarks": ["The cells together hold free molecules, which a real film might lose: 1 CH4."]}, "run_times": ["r²SCAN+rVV10 relaxation, perturbation theory and Allen–Feldman sums in our DFT code (138 atoms): 697 s on 16 vCPUs (AMD EPYC)."]}